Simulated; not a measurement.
{"formula": "Fe5Pd6Pt", "space_group": "Immm", "property": "orbital make-up of the electronic states", "method": {"name": "r²SCAN, with Löwdin's projections of the states", "program": "our DFT code", "known_error": "In our tests on 61 crystals, our DFT code and VASP agreed within 0.05 eV on a centre and 1 point on a share nine times in ten, but another choice of orbitals often changes a share by 10 to 60% of itself, and typically moves a centre by 0.1 eV, or by 0.3 for an early metal's d and 0.7 for a metal's p."}, "notes": ["Our DFT code projects the states on free atoms' orbitals, made orthogonal by Löwdin's method, and our own script averages over energy, so counts and shares are approximate.", "A shell's centre is the mean energy of the middle 80% of its filled states, over all its element's atoms, and its marks are the means around their 10% and 90% points. Its count includes its share of the bonds, so a formally empty shell has one too.", "Energies are from the Fermi level, and states are counted down to −12 eV. A shell may have gaps between its marks, so its centre is a mean and needn't be a level. Weight in a distant band can pull a mark far out, and the centre too.", "Densities of states are of both spins, and are converged to about 5%, except beside narrow peaks and in dips. Those at the Fermi level are averaged over about 0.1 eV, so beside a steep edge they take in its tail.", "The rest of the states lies in shells that aren't named, such as most elements' outer s, or in no orbital, as between the atoms. Most metals' empty p shells aren't projected on, so their neighbours' counts and shares take in part of that weight.", "These states are calculated without spin–orbit coupling, which would split Pt 5d.", "The remaining notes are on the crystal's structure and ground state.", "r²SCAN puts the magnetic metals Cr, Fe and Co too low in energy beside many of their compounds, so one that has been made can seem unstable, most of all where that element is among its competing phases.", "r²SCAN can give a metal moments that are too large, or that the real one lacks, and can choose the wrong order."], "values": {"filled_shells": {"Fe 3d": {"electrons_per_atom": 6.5, "centre_eV": -3.43, "lower_mark_eV": -5.4, "upper_mark_eV": -0.9}, "Pd 4d": {"electrons_per_atom": 9.3, "centre_eV": -3.43, "lower_mark_eV": -5.5, "upper_mark_eV": -1.5}, "Pt 5d": {"electrons_per_atom": 9.1, "centre_eV": -3.34, "lower_mark_eV": -5.6, "upper_mark_eV": -1.1}}, "states_at_the_fermi_level_per_eV_per_atom": 0.59, "mean_states_per_eV_per_atom_in_ranges_from_the_fermi_level": {"−1.5 to 0 eV": 0.79, "−0.3 to 0 eV": 0.54, "0 to 0.3 eV": 0.65, "0 to 1.5 eV": 0.89}, "shares_at_the_fermi_level_percent": {"Fe 3d": 54, "Pd 4d": 20, "Pt 5d": 6, "the rest": 21}, "states_at_the_fermi_level_per_eV_per_atom_of_its_element": {"Fe 3d": 0.75, "Pd 4d": 0.23, "Pt 5d": 0.43}}, "structure": {"cell": {"a": 3.826, "b": 7.603, "c": 11.532}, "sites": [["Fe", "2a", 0, 0, 0], ["Fe", "4i", 0, 0, 0.335], ["Fe", "4j", 0.5, 0, 0.1711], ["Pd", "4h", 0, 0.2644, 0.5], ["Pd", "8l", 0, 0.2438, 0.1676], ["Pt", "2d", 0.5, 0, 0.5]], "relaxed_in": "r²SCAN", "starting_structure": "a calculated one from the Alexandria database"}, "ground_state": {"method": "r²SCAN", "program": "our DFT code", "energy_above_hull_meV_per_atom": 32, "magnetic_order": "ferromagnetic"}, "notes_on_the_results": {"notes": ["Within 1.5 eV of the Fermi level the density of states, per eV and atom and averaged over about 0.1 eV, is highest (1.39) at the lower end of that range. Within 1.5 eV of the Fermi level it is lowest (0.53) at −0.10 eV."]}, "run_times": {"this_property": ["Our DFT code, r²SCAN single point with density of states (12 atoms, 10×10×10 k-mesh, 19×19×19 k-mesh for the density of states, spin-polarised): 13 min on 16 vCPUs (Intel Xeon)."]}}